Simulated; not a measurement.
{"formula": "Cs2KInF6", "space_group": "Fm-3m", "property": "spin–orbit splittings at the band edges", "method": {"name": "r²SCAN with spin–orbit coupling", "program": "dft", "known_error": "In our tests on 11 semiconductors with no atom heavier than tellurium, r²SCAN's split-off energies were typically 5% under the measured ones (in Carrier and Wei, arXiv:cond-mat/0403409), while its gaps are usually too narrow, and its spin splittings have had only one test against measurement (Sakano et al., arXiv:1205.3005)."}, "notes": ["The bands, and so the gap, were made self-consistent with spin–orbit coupling, with no atom moved.", "The crystal has an inversion, which with time reversal keeps every level twofold, so no band's spins are split.", "The remaining notes are on the crystal's structure and ground state.", "The gap of a halide in r²SCAN is typically 25 to 35% too narrow, by our tests."], "structure": {"cell": {"a": 9.258}, "sites": [["Cs", "8c", 0.25, 0.25, 0.25], ["K", "4a", 0, 0, 0], ["In", "4b", 0.5, 0.5, 0.5], ["F", "24e", 0.2752, 0, 0]], "relaxed_in": "r²SCAN", "starting_structure": "a calculated one from the Materials Project"}, "values": {"r²SCAN_gap_without_the_coupling_eV": 6.58, "r²SCAN_gap_with_the_coupling_eV": 6.57, "valence_top_at": "L", "conduction_bottom_at": "Γ", "valence_spin_splitting_meV": 0, "valence_spin_splitting_coefficient_α_eV_Å": 0, "conduction_spin_splitting_meV": 0, "conduction_spin_splitting_coefficient_α_eV_Å": 0}, "ground_state": {"method": "r²SCAN", "program": "dft", "energy_above_hull_meV_per_atom": 0, "magnetic_order": "none"}, "notes_on_the_results": {"notes": ["Without the coupling, neither edge is a threefold level that lies clear of the other bands, so no split-off energy is given."]}, "run_times": {"this_property": ["r²SCAN+SOC single point with band energies (10 atoms, 4×4×4 k-mesh, with a search for the band edges over many further k-points): 5 s on 16 vCPUs (AMD EPYC)."]}}